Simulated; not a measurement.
{"material": "amorphous Sc₀.₈La₀.₂O₁.₅ on GaN", "family": "amorphous insulators on GaN and silicon carbide", "design": {"channel": "GaN", "host": "Sc", "guest": "La", "share": 0.2, "nitrogen": 0}, "what": "one cell of amorphous Sc₀.₈La₀.₂O₁.₅", "formula": "La8Sc32O60", "method": "Quenched from the melt with the learned potential PET-MAD, which also gave the vibrations, and relaxed with its cell in r²SCAN (our DFT code). The gap with vibrations is from one snapshot, so its difference from the gap at rest is noisy. A gap is at Γ. It passes over one filled level for every 20 anions, and up to as many empty ones that are spread over fewer than ten atoms. Our DFT code is version 0.2.0, and VASP is version 6.6.1, in our patched build r10. PET-MAD gives forces in two ways, as the gradient of its energy and by a quicker direct prediction, which needn't agree with it. This cell was quenched with the gradient, and the glasses in the method's own check against measurements with the direct forces. The optical permittivity is from r²SCAN in VASP.", "check_against_measurements": {"summary": "Barriers for holes were compared with 18 photoemission values from three groups, mostly of simple oxides on GaN. A change of insulator within one group's values was 0.63 eV off, against 1.03 eV for predicting no change, but among the metal oxides alone it was hardly better than predicting no change. Barriers for electrons failed the same check (1.6 eV off, no better than no change), and oxynitrides, the interface's own dipole and the other properties are unchecked.", "properties": {"barrier for holes": {"bar": "missed, with an error in a change of 0.63 eV, where 0.5 was allowed and predicting no change gives 1.03", "least_change_taken_as_resolved": "0.65 eV"}}, "failed": {"barrier for electrons": "an error in a change of 1.63 eV, against a bar of 0.50 and 1.60 for predicting no change"}}, "known_limit": "Against 12 measured cases on GaN and SiC, ten of this method's conduction edges were within about 0.8 eV, as often high as low. MgO's was about 3 eV too low, and that of an oxide of Al and Ti 1.5 eV too high. So a change in the barrier for electrons between insulators was no better than predicting none.", "caveats": ["By our own rule, a cell is partly crystallised if its cations' strongest Bragg peak is over half a perfect crystal's. Glassy ones have 0.15 to 0.4 of it, and some lie between.", "The hybrid's gaps of these glasses can miss those of real films by about 2 eV either way. Silica's is 9.9 eV against a measured 8.9 (Afanas'ev and Stesmans, 2000), and MgO's barriers on GaN are 2.3 eV for holes and 0.1 for electrons, against a measured 1.2 and 2.8 (Supardan and colleagues, 2019)."], "quench_ps": 14.4, "partly_crystallised": false, "density_g_cm3": 4.26, "optical_permittivity_zz": 4.187, "gap_ev": {"r2scan": 4.169, "hse06": 5.281, "dielectric_dependent_pbe0": 5.93, "dielectric_dependent_pbe0_with_vibrations": 5.617}, "cations": {"La": {"anions_around": 7.125, "median_bond_angstrom": 2.526}, "Sc": {"anions_around": 5.562, "median_bond_angstrom": 2.094}}, "largest_force_left_ev_angstrom": 0.025, "structure_from_learned_potential": {"lattice_angstrom": [[11.126, 0.0, 0.0], [0.0, 11.126, 0.0], [0.0, 0.0, 11.126]], "sites_fractional": [["Sc", 0.6629, 0.6408, 0.4948], ["Sc", 0.736, 0.4811, 0.2465], ["O", 0.044, 0.5557, 0.3556], ["La", 0.9547, 0.1448, 0.5522], ["La", 0.451, 0.5428, 0.2446], ["O", 0.5034, 0.1235, 0.6678], ["Sc", 0.664, 0.1322, 0.7953], ["La", 0.7405, 0.779, 0.2274], ["O", 0.6347, 0.854, 0.0505], ["O", 0.9089, 0.8377, 0.3421], ["Sc", 0.0306, 0.5653, 0.1664], ["O", 0.9802, 0.1957, 0.0025], ["Sc", 0.0758, 0.3294, 0.9414], ["Sc", 0.2919, 0.7542, 0.9129], ["O", 0.4702, 0.3696, 0.5673], ["O", 0.5933, 0.5336, 0.8851], ["O", 0.5392, 0.9527, 0.4673], ["Sc", 0.0072, 0.8136, 0.0371], ["O", 0.8019, 0.6131, 0.3624], ["O", 0.9737, 0.9608, 0.6946], ["Sc", 0.661, 0.0685, 0.5345], ["Sc", 0.5717, 0.3804, 0.9799], ["Sc", 0.9357, 0.7069, 0.4488], ["O", 0.0433, 0.2358, 0.3373], ["O", 0.1049, 0.7506, 0.1725], ["O", 0.1442, 0.4466, 0.0764], ["O", 0.2545, 0.224, 0.6519], ["O", 0.6838, 0.494, 0.612], ["Sc", 0.7047, 0.1973, 0.278], ["O", 0.308, 0.5949, 0.8341], ["Sc", 0.4011, 0.2139, 0.546], ["O", 0.3678, 0.9094, 0.2928], ["La", 0.8338, 0.3911, 0.731], ["O", 0.2312, 0.5113, 0.6069], ["La", 0.4433, 0.9163, 0.6949], ["Sc", 0.2063, 0.5644, 0.4359], ["Sc", 0.1545, 0.6367, 0.7211], ["Sc", 0.1339, 0.8869, 0.6104], ["O", 0.6035, 0.0556, 0.1969], ["Sc", 0.7312, 0.0195, 0.0452], ["O", 0.5733, 0.192, 0.4195], ["O", 0.0862, 0.7031, 0.901], ["Sc", 0.9336, 0.607, 0.8933], ["Sc", 0.1349, 0.3645, 0.6694], ["Sc", 0.4865, 0.0469, 0.3244], ["Sc", 0.4824, 0.9387, 0.9917], ["O", 0.5979, 0.4847, 0.3763], ["O", 0.21, 0.3784, 0.8346], ["O", 0.6731, 0.339, 0.1432], ["O", 0.9866, 0.3567, 0.5532], ["O", 0.3158, 0.8839, 0.0515], ["O", 0.8712, 0.9132, 0.1055], ["O", 0.8002, 0.0821, 0.4124], ["O", 0.2316, 0.2161, 0.9998], ["O", 0.7817, 0.3373, 0.3772], ["O", 0.7173, 0.2868, 0.8956], ["O", 0.0795, 0.9988, 0.465], ["Sc", 0.9567, 0.3851, 0.3738], ["La", 0.2209, 0.2776, 0.2212], ["O", 0.1726, 0.0487, 0.2041], ["O", 0.3002, 0.9175, 0.5309], ["Sc", 0.437, 0.7975, 0.4353], ["O", 0.4196, 0.4043, 0.0909], ["O", 0.2401, 0.8113, 0.7428], ["O", 0.6514, 0.6024, 0.1257], ["O", 0.9099, 0.6581, 0.0706], ["Sc", 0.6383, 0.6916, 0.9546], ["Sc", 0.2347, 0.0069, 0.3784], ["O", 0.0781, 0.961, 0.9498], ["O", 0.281, 0.4366, 0.3373], ["O", 0.3143, 0.6824, 0.3517], ["O", 0.4482, 0.3421, 0.8545], ["O", 0.5824, 0.0736, 0.9413], ["O", 0.9154, 0.4293, 0.9367], ["O", 0.3368, 0.1526, 0.3766], ["O", 0.3282, 0.6441, 0.076], ["O", 0.8036, 0.744, 0.5736], ["O", 0.0097, 0.2359, 0.7628], ["Sc", 0.2765, 0.7759, 0.1921], ["Sc", 0.8351, 0.3023, 0.0497], ["O", 0.9076, 0.427, 0.1914], ["O", 0.0936, 0.7205, 0.5576], ["O", 0.4772, 0.7956, 0.8777], ["O", 0.7938, 0.7237, 0.8497], ["Sc", 0.2182, 0.0371, 0.0209], ["O", 0.3464, 0.037, 0.8752], ["Sc", 0.326, 0.2175, 0.8306], ["Sc", 0.9746, 0.0782, 0.8591], ["Sc", 0.3009, 0.4781, 0.9774], ["La", 0.962, 0.0284, 0.2618], ["O", 0.7445, 0.2164, 0.6333], ["O", 0.5734, 0.7259, 0.3484], ["O", 0.8177, 0.1464, 0.1531], ["O", 0.6782, 0.9629, 0.6855], ["La", 0.4661, 0.5204, 0.7078], ["O", 0.0093, 0.528, 0.74], ["O", 0.503, 0.7058, 0.5843], ["Sc", 0.6371, 0.3588, 0.4983], ["Sc", 0.8152, 0.8542, 0.7171], ["O", 0.8061, 0.0359, 0.8744]]}, "structure_after_r2scan": {"lattice_angstrom": [[11.229, 0.296, -0.002], [0.296, 11.055, 0.026], [-0.002, 0.026, 11.03]], "sites_fractional": [["Sc", 0.6672, 0.6443, 0.4972], ["Sc", 0.7361, 0.4834, 0.2477], ["O", 0.0478, 0.5519, 0.3587], ["La", 0.9491, 0.1464, 0.5486], ["La", 0.4501, 0.5366, 0.2427], ["O", 0.4954, 0.1341, 0.6756], ["Sc", 0.6591, 0.1333, 0.7936], ["La", 0.7429, 0.7794, 0.2245], ["O", 0.6352, 0.8561, 0.0453], ["O", 0.9095, 0.8311, 0.3402], ["Sc", 0.0309, 0.5653, 0.1702], ["O", 0.9891, 0.19, 0.0083], ["Sc", 0.077, 0.3244, 0.9401], ["Sc", 0.2986, 0.7545, 0.9111], ["O", 0.4729, 0.3781, 0.5673], ["O", 0.6004, 0.528, 0.8852], ["O", 0.5339, 0.9588, 0.4723], ["Sc", 0.0067, 0.8115, 0.0323], ["O", 0.8087, 0.6052, 0.3684], ["O", 0.9715, 0.9619, 0.6929], ["Sc", 0.6612, 0.0671, 0.5316], ["Sc", 0.5733, 0.3755, 0.9794], ["Sc", 0.9359, 0.7033, 0.454], ["O", 0.0463, 0.2381, 0.3432], ["O", 0.1066, 0.7513, 0.1695], ["O", 0.142, 0.4476, 0.0738], ["O", 0.2565, 0.2264, 0.6463], ["O", 0.6838, 0.4943, 0.6143], ["Sc", 0.7034, 0.197, 0.2778], ["O", 0.3059, 0.5909, 0.8355], ["Sc", 0.4025, 0.2261, 0.541], ["O", 0.3704, 0.914, 0.2919], ["La", 0.8303, 0.3911, 0.736], ["O", 0.2274, 0.5065, 0.6063], ["La", 0.4429, 0.9207, 0.6912], ["Sc", 0.2094, 0.5667, 0.4362], ["Sc", 0.1519, 0.6339, 0.7251], ["Sc", 0.1334, 0.8849, 0.6091], ["O", 0.6071, 0.0562, 0.1987], ["Sc", 0.7271, 0.0207, 0.0439], ["O", 0.5708, 0.1955, 0.4187], ["O", 0.0772, 0.7015, 0.8947], ["Sc", 0.9318, 0.6047, 0.8939], ["Sc", 0.1296, 0.3652, 0.6679], ["Sc", 0.4861, 0.049, 0.3234], ["Sc", 0.4804, 0.9407, 0.9875], ["O", 0.6019, 0.4915, 0.3785], ["O", 0.2083, 0.3741, 0.8329], ["O", 0.6749, 0.3429, 0.1452], ["O", 0.976, 0.3581, 0.5587], ["O", 0.3193, 0.8858, 0.05], ["O", 0.8686, 0.9118, 0.103], ["O", 0.7984, 0.0773, 0.4112], ["O", 0.2388, 0.2169, 0.0022], ["O", 0.783, 0.3318, 0.3777], ["O", 0.7215, 0.28, 0.8991], ["O", 0.0784, 0.9973, 0.4611], ["Sc", 0.9523, 0.3896, 0.3778], ["La", 0.2172, 0.28, 0.2226], ["O", 0.1715, 0.0452, 0.2037], ["O", 0.2986, 0.9164, 0.5309], ["Sc", 0.4376, 0.799, 0.4334], ["O", 0.4217, 0.3988, 0.0926], ["O", 0.238, 0.8073, 0.7431], ["O", 0.6538, 0.606, 0.1257], ["O", 0.9108, 0.6595, 0.0722], ["Sc", 0.638, 0.6898, 0.9534], ["Sc", 0.2357, 0.0141, 0.3806], ["O", 0.0801, 0.9565, 0.9481], ["O", 0.2863, 0.4363, 0.3365], ["O", 0.3177, 0.6845, 0.3524], ["O", 0.4453, 0.3472, 0.8565], ["O", 0.5751, 0.0792, 0.9403], ["O", 0.9129, 0.4261, 0.9376], ["O", 0.3361, 0.1572, 0.3748], ["O", 0.3285, 0.6437, 0.0764], ["O", 0.8033, 0.747, 0.5766], ["O", 0.0109, 0.233, 0.7663], ["Sc", 0.2752, 0.78, 0.1916], ["Sc", 0.8396, 0.3016, 0.0532], ["O", 0.9092, 0.4277, 0.1922], ["O", 0.0935, 0.7197, 0.558], ["O", 0.4787, 0.7905, 0.8763], ["O", 0.7906, 0.7223, 0.8492], ["Sc", 0.2131, 0.0393, 0.0188], ["O", 0.345, 0.033, 0.8686], ["Sc", 0.3347, 0.2159, 0.8221], ["Sc", 0.9709, 0.0755, 0.8585], ["Sc", 0.3005, 0.4683, 0.9742], ["La", 0.9641, 0.0206, 0.258], ["O", 0.7379, 0.2158, 0.6318], ["O", 0.582, 0.735, 0.3519], ["O", 0.8166, 0.144, 0.1506], ["O", 0.6734, 0.9652, 0.6867], ["La", 0.4708, 0.5278, 0.7096], ["O", 0.0098, 0.5239, 0.7416], ["O", 0.5051, 0.7108, 0.5866], ["Sc", 0.6398, 0.3597, 0.5005], ["Sc", 0.8153, 0.8573, 0.7216], ["O", 0.8046, 0.0305, 0.8721]]}, "run_times": ["r²SCAN and HSE06 on the channel's crystal in our DFT code (4 atoms): 11 s on 16 vCPUs (Intel Xeon).", "melt and quench of the insulator on the channel with PET-MAD, 10 runs (287 atoms): 689 to 2,045 s each on 16 vCPUs (AMD EPYC, Intel Xeon).", "r²SCAN relaxation of the stack in our DFT code, 10 runs (377 atoms): 352 to 1,118 s each on 16 vCPUs (AMD EPYC, Intel Xeon).", "melt, quench and vibrations of the glass with PET-MAD, on its energy's gradient, 6 runs (100 atoms): 3,072 to 4,235 s each on 4 vCPUs (AMD EPYC).", "r²SCAN relaxation of the glass in our DFT code, 6 runs (100 atoms): 103 to 663 s each on 16 vCPUs (AMD EPYC, Intel Xeon).", "levels of the glass in our DFT code, once with HSE06 and twice with dielectric-dependent PBE0, 6 runs (100 atoms): 262 to 546 s each on 16 vCPUs (AMD EPYC, Intel Xeon)."]}